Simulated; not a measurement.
{"formula": "CsEuBr3", "space_group": "Pnma", "property": "magnetic ordering temperature, exchange couplings and magnons", "method": {"name": "r²SCAN+U (U = 5.4 eV on Eu) linear response, with a classical Monte Carlo", "program": "The DFT code and UppASD 6.0.2", "known_error": "It gave 0.5 to 2.9 times the measured one, and came within a quarter for none."}, "notes": ["These values belong to the calculated collinear order, which may well not be the real one, and another order would have others.", "The spins are turned slightly, with all the electrons free to relax, and the energy is mapped on E = −Σ J e·e over pairs of unit vectors, so a positive J favours parallel spins.", "The model leaves out anisotropy, which can hold a collinear order against a small gain.", "The Curie–Weiss temperature is much rougher than an ordering temperature, and can have the wrong sign where couplings compete.", "A coupling's neighbours are the number of such pairs that an atom of its first site has, on average.", "With the same couplings, quantum spins S would have mean-field and Curie–Weiss temperatures (S + 1)/S times as large as these classical ones.", "The model leaves out the spins' dipolar energy, which matters where they order at a few kelvin.", "With a U the couplings and magnons may still be too strong. Classical spins order too low, which can hide that in the temperature.", "The remaining notes are on the crystal's structure and ground state.", "r²SCAN can make the volume of a compound of divalent Eu 5% too small.", "r²SCAN puts europium's filled 4f states too high, so the real gap may be much wider than r²SCAN's.", "r²SCAN+rVV10 can choose the wrong magnetic order, or give one to a crystal that really has none."], "caution": "Some of these results are doubtful; see the notes after them.", "structure": {"cell": {"a": 8.345, "b": 11.693, "c": 8.01}, "sites": [["Cs", "4c", 0.0612, 0.25, 0.4818], ["Eu", "4a", 0, 0, 0], ["Br", "4c", 0.4924, 0.25, 0.5681], ["Br", "8d", 0.1998, 0.5352, 0.6959]], "relaxed_in": "r²SCAN+rVV10", "starting_structure": "a measured one from the Crystallography Open Database"}, "values": {"curie_temperature_K": null, "mean_field_temperature_K": null, "curie_weiss_temperature_K": -6.0, "model_keeps_the_order": false, "magnon_bandwidth_meV": null, "mean_spins_with_what_they_induce_μB": {"Eu": 7.0}, "chief_couplings": [{"pair": "Eu–Eu", "distance_Å": 5.78, "neighbours": 4, "J_meV": -0.23}, {"pair": "Eu–Eu", "distance_Å": 5.85, "neighbours": 2, "J_meV": -0.32}]}, "measured": ["The measured magnetic order is antiferromagnetic, by magnetic susceptibility and heat capacity, on a polycrystal, at low temperature (Straus et al., arXiv:2207.14330, 2022).", "The measured Néel temperature is 2 K, by magnetic susceptibility and heat capacity, on a polycrystal (Straus et al., arXiv:2207.14330, 2022).", "The measured Weiss temperature is −4.57 K, from the magnetic susceptibility, on a powder or polycrystal (Straus et al., arXiv:2207.14330, 2022).", "A real order can be non-collinear, or repeat over a longer distance than any of the few arrangements that are calculated.", "A measured Weiss temperature is the intercept of a fit, and depends on the range that is fitted and on the crystal field as well as on the exchange.", "Measured: Curie-Weiss temperature -4.57 K (from the magnetic susceptibility, on a powder or polycrystal)."], "ground_state": {"method": "r²SCAN+rVV10", "program": "dft", "energy_above_hull_meV_per_atom": 19, "magnetic_order": "ferromagnetic", "kind_of_order_is_decided_in_this_method": false}, "notes_on_the_results": {"notes": ["Europium's couplings are weak, so they can be sensitive to the PAW data, to the U, and to the orbitals on which that acts, which here are orthogonalised pseudo-atomic ones.", "In this calculation it is an insulator.", "All of one atom's couplings add up to: Eu −1.56 meV. The model fades them out between 7 and 14 Å, and each sum is of the faded ones, though the chief couplings are given whole.", "Cooled in UppASD, the model ends in another collinear order, 1.6 meV per spin below this order. In that state the Eu–Eu pairs at 5.78 Å that are parallel in this order have a mean cosine of −1.00, and the Eu–Eu pairs at 5.85 Å that are parallel in this order have a mean cosine of −1.00.", "In a classical Monte Carlo (UppASD) the cooled state orders at 4.4 K, against 6.1 K in mean field. Since that state isn't the collinear order that was calculated, neither of its temperatures is given as a value. Couplings from small turns may not hold so far from the calculated order, so they suggest only that turning some spins would lower it.", "The response is on a k-mesh of 24 points, with a smearing of 0.05 eV.", "The remaining notes are on the crystal's structure and ground state.", "The magnetic order is undecided, since the lowest states are too close to rank with confidence.", "The gap depends on the order: in r²SCAN+rVV10 and on the same k-points, another state, with opposed spins and no net moment, has a gap that is 0.08 eV wider."]}, "run_times": {"this_property": ["r²SCAN+U single point (20 atoms, 24 k-points, spin-polarised, light settings): 38 s on 4 vCPUs (AMD EPYC).", "r²SCAN+U single point with exchange couplings (20 atoms, 24 k-points, spin-polarised): 14 min on 8 vCPUs (Intel Xeon).", "UppASD, classical Heisenberg Monte Carlo temperature scan with the model's ground state (4 spins and 128 couplings per cell, supercells of some thousands of spins): 1.7 min on 2 vCPUs (AMD EPYC).", "Together these used 1.9 vCPU-hours."]}}